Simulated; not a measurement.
{"formula": "Mg5Au6Al", "space_group": "Immm", "property": "optical response and colour of a metal", "method": {"name": "r²SCAN", "program": "dft", "known_error": "In our tests on 21 metals, its reflectance near 633 nm missed the measured one by 4 percentage points in the median, but by 19 to 28 in copper, TiN and AuAl₂, and in an earlier test by 38 in VN."}, "notes": ["The spectrum is that of independent particles, without local fields or spin–orbit coupling. The free electrons' damping isn't calculated, but taken as 0.1 eV. The transitions between bands are smeared by 0.1 eV, and their lifetimes, which would smooth peaks and dips, are left out.", "A reflectance is a flat surface's at normal incidence, and the colour is that of its mirror reflection in daylight. They and ε are means over polarisations. The film is free-standing and has that mean ε, and the sunlight is AM1.5G. The sphere is far smaller than the wavelength, and a value for a range is a mean over photon energy.", "r²SCAN puts the filled d bands of Au too high, so any transitions from them begin too low, in a true metal by some tenths of an eV.", "The lowest plasmon is taken as the first energy at which ε₁ rises through zero with an ε₂ under 2, or under 5 if that zero is sharp. The strongest peak of energy loss can lie far higher. Over 8 eV ε₁ often grazes zero, so the plasmon can be many eV wide, and another zero could have counted. Its energy hasn't been tested against measurement."], "structure": {"cell": {"a": 4.567, "b": 6.611, "c": 13.706}, "sites": [["Mg", "2a", 0, 0, 0], ["Mg", "4i", 0, 0, 0.3256], ["Mg", "4j", 0.5, 0, 0.1645], ["Au", "4h", 0, 0.2331, 0.5], ["Au", "8l", 0, 0.2597, 0.1601], ["Al", "2d", 0.5, 0, 0.5]], "relaxed_in": "r²SCAN", "starting_structure": "a calculated one from the Alexandria database"}, "values": {"unscreened_plasma_energy_of_free_electrons_eV": 7.75, "least_unscreened_plasma_energy_over_polarisations_eV": 7.28, "polarisation_of_plasmon_and_onset": "along b", "lowest_plasmon_eV": 14.83, "interband_onset_eV": null, "reflectance_percent": {"450 nm": 86, "550 nm": 86, "633 nm": 85, "650 nm": 84}, "permittivity_at_633_nm": {"ε1": -32, "ε2": 18}, "interband_ε2": {"0.5 eV": 88, "0.75 eV": 37, "1 eV": 25, "1.25 eV": 27, "1.5 eV": 32, "2 eV": 16, "3 eV": 3.2, "5 eV": 2.8}, "plasmonic_quality_−ε1/ε2_at_633_nm": 1.8, "colour_CIELAB": {"L*": 94, "a*": -1, "b*": 0, "C*": 1}, "sunlight_absorbed_by_an_opaque_piece_percent": 16, "daylight_through_a_10_nm_film_percent": 20, "width_of_hyperbolic_range_eV": 0.0, "absorption_of_a_small_sphere_in_water_um2_per_um3": {"400 to 700 nm": 7.2, "700 to 1350 nm": 2.4}, "mean_interband_ε2_from_800_to_2500_nm": 35}, "ground_state": {"method": "r²SCAN", "program": "dft", "energy_above_hull_meV_per_atom": 6, "magnetic_order": "none"}, "notes_on_the_results": {"notes": ["The free electrons' plasma energy is 7.75 eV (7.8 along a, 8.2 along b and 7.3 along c). The plasmon is given for light polarised along b, where the crystal conducts best. That polarisation's ε₁ first rises through zero at 7.70 eV, but with an ε₂ of 2.3 that is too damped to count as a plasmon. With such a loss a zero counts only if its width is under a fifth of its energy, and this one's width is 7.08 eV. The lowest zero that is sharp, or has little loss, is the plasmon at 14.83 eV.", "Up to 8 eV, the mean ε₂ of the transitions between bands has local peaks of 35 at 1.6 eV and 3.3 at 5.5 eV. For light polarised along b, the ε₂ of the transitions between bands is already over 1 at 0.3 eV, the lowest energy that is looked at, so no onset is given. A clear window, in which it stays under 1 just above the plasmon, is looked for only where the plasmon lies under 5 eV.", "Between 0.5 and 5 eV, a small sphere of it in water absorbs with its most prominent peak at 4.25 eV, where its cross-section for each volume is 216 μm² per μm³ and ε is −3.1 + 1.9i for the polarisation that absorbs most. The sphere's plasmon needs ε₁ near −3.5 and a small ε₂.", "From 7.55 eV to 7.70 eV, ε₁ is negative for one polarisation and positive for another. But to count as hyperbolic it has to be larger in size than ε₂ in both, and no such range is 0.05 eV wide. Within that stretch it comes nearest at 7.60 eV, where ε is 0.05 + 2.3i along a, −0.04 + 2.4i along b and −0.05 + 2.3i along c."]}, "run_times": {"this_property": ["r²SCAN single point with independent-particle optics (12 atoms, 320 k-points, 160-point k-mesh for the optics, 149 bands, k·p interpolation between the k-points): 2.5 min on 4 vCPUs (AMD EPYC)."]}}